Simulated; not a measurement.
{"property": "core-level binding energies and their shifts (XPS)", "surface": "bare RuAl(110)", "species": "SiHCl3 (trichlorosilane), adsorbed whole. 2 of its Cl are each bonded to 1 Ru of the surface.", "structure_from": "r²SCAN+rVV10 in our DFT code relaxed it, after a search with a learned potential. It's the lowest structure found in which the adsorbate stays whole, but the search also met a lower product of a reaction. In that functional it lies at -0.90 eV from the clean slab and the free adsorbate.", "series": ["Core levels after adsorption of the chlorosilanes on bare RuAl(110), changing the number of Cl", "Core levels after adsorption of SiHCl3 on bare silicides and aluminides, changing the compound"], "slab": "The slab was cut from the bulk crystal, with 4 atomic layers. The lowest 2 are held at the bulk's places. Here its cell has 32 Ru, 32 Al, Si, H and 3 Cl in all, on 1.00 nm², which makes 1.00 of the added species per nm².", "definition": "A binding energy is the energy that takes one electron out of that atom's core shell, with the other electrons relaxed and the nuclei held, as in the main line of an X-ray photoelectron spectrum (XPS). It counts from the Fermi level. For a shift from a gas, the clean face's work function is added. A shift is this line less the other, so that a positive one is a higher binding energy. Its initial-state part is the change in the depth of the shell's Kohn–Sham level without a hole, and its final-state part is the rest, which is negative where the hole is better screened. Satellites, multiplets and vibrations are left out.", "method": "Plane-wave PAW DFT in VASP 6.6.1, in r²SCAN, RPBE and PBEsol, all on that one structure, with a cutoff of 450 eV, real-space projectors, Gaussian smearing of 0.15 eV, a Γ-centred 3×3 mesh, and the Coulomb kernel cut off across the vacuum. The PAW files are Ru, Al_GW, Si_GW, H and Cl_GW. Each energy is the difference of two self-consistent total energies, with and without the hole (ΔSCF). The hole is spherical and has no spin, and the rest of the core is frozen. The runs have no spin. The electron goes to the Fermi level. Our own classical correction, for a charge and its mirror image with the calculated dipole, takes out the repulsion of the hole's periodic images. Charges are Bader's, from critic2, and count the hole's own. They're only a rough guide to a shift, since a hole makes its atom's basin swell, and the border between two atoms of one element moves easily. So a species' gain of Bader electrons overstates what the hole draws from the slab, most of all where its atom is bonded to the surface. A bond here is a distance within about 0.4 Å of the sum of two covalent radii.", "scale": "The calculation gives only differences, so each functional is made to match one measured line of each element, which no shift depends on: Si 2p3/2 at 107.1 eV in SiH4 gas (our estimate from the 107.3 eV that Ozaki et al., 2016 give for Si 2p, which we take for the doublet's centre); Cl 2p3/2 at 207.39 eV in HCl gas (as given by Beach, 1985); Ru 3d5/2 at 280 eV from the Fermi level in ruthenium (as given by the X-Ray Data Booklet); Al 2p3/2 at 72.7 eV from the Fermi level in aluminium (as given by Preobrajenski et al., 2021).", "known_errors": "Our lab check was on faces of metals, clean and with atoms or small molecules. r²SCAN missed 19 measured shifts of the substrate's own top atoms by 0.07 eV on average, or 20% of their mean size (RPBE by 0.06 eV and PBEsol by 0.06 eV), and by 0.1 at most, and had the right sign in 15 of the 15 of 0.2 eV or more. It missed 34 binding energies by 0.20 eV on average, or 0.05% (RPBE by 0.26 eV and PBEsol by 0.27 eV), and by 0.7 at most. In a change of those from one species or surface to another it missed by 0.29 eV, or 23% of the changes' mean size. That met our own marks. It had no case like this one, with such a species on this sort of substrate, so these values' errors may be larger. The scale of Ru and Al is set in a metallic crystal, and carries over to other materials less well. On such scales r²SCAN's binding energies of gases were off from measurements by -0.1 to +0.1 eV for Sn, -1.2 to -0.3 eV for Ti, -1.1 to -0.3 eV for Cr, +0.3 to +0.4 eV for Fe and +0.2 to +0.9 eV for Co (at most 0.3%), and no other element was tested. A distance between such a line and another element's has that error too, and shifts between like compounds should be surer. On the molecules by which we chose the PAW files, r²SCAN's shifts differed on average from those of all-electron PySCF, whose whole core relaxes, by 0.18 eV for Si (7%; 6 molecules; 0.11 eV in the final-state part alone), 0.09 eV for Cl (3%; 7 molecules; 0.03 eV in the final-state part alone), 0.34 eV for Ru (5%; 3 molecules; 0.07 eV in the final-state part alone) and 0.15 eV for Al (6%; 6 molecules; 0.09 eV in the final-state part alone). In tests on Al, Cu or Ru, a line moved by 0.02 eV on average and 0.07 at most with the holes twice as far apart, at the same coverage (6 holes, in PBEsol); by 0.01 eV on average and 0.02 at most with a finer k-mesh (6 holes, in PBEsol); by 0.04 eV on average and 0.14 at most with a cutoff of 600 eV and exact projectors (6 holes, in r²SCAN). At the top of a tall species the holes' distance moved one by 0.11 eV. No thicker slab of a metal was tested. No shift of a surface species from a free molecule was checked against measurements, and such a one also has the error of the face's vacuum level. The lines are for this coverage, and include the field of the species in the other cells. In three PBEsol tests outside metals, a quarter of the coverage moved a line by 0.14 to 0.37 eV, or 14 to 27% of the species' change to the vacuum level. A line also depends on its structure: bonds 0.02 Å shorter moved one molecule's Hf 4f by 0.22 eV.", "substrate": {"about": "Its own lines are of a hole in a supercell of 128 atoms of the bulk crystal, at the slab's calculated lattice. The scales' crystals have lattices of their own, so even a pure metal's line can differ a little from the one that sets its scale.", "binding_energy_eV": {"Ru 3d5/2": {"r²SCAN": 278.67, "RPBE": 278.71, "PBEsol": 278.68}, "Al 2p3/2": {"r²SCAN": 71.62, "RPBE": 71.71, "PBEsol": 71.67}}, "clean_face's_work_function_eV": {"r²SCAN": 4.75, "RPBE": 4.58, "PBEsol": 4.8}, "work_function_with_the_species_in_r²SCAN_eV": 4.17}, "lines": [{"line": "Si 2p3/2", "atom": "Si1", "which_is": "Si in SiHCl3, bonded to H and 3 Cl", "atoms_like_it_with_itself": 1, "bond_lengths_ang": {"H": [1.47], "Cl": [2.03, 2.05, 2.05]}, "height_over_the_clean_face's_outermost_heavy_atom_ang": 3.3, "binding_energy_eV": {"r²SCAN": 103.02, "RPBE": 102.79, "PBEsol": 102.74}, "shifts": [{"from": "free SiHCl3's Si bonded to H and 3 Cl", "eV": {"r²SCAN": -1.78, "RPBE": -1.95, "PBEsol": -1.84}, "initial-state_part_in_r²SCAN_eV": 0.84, "final-state_part_in_r²SCAN_eV": -2.62}], "in_r²SCAN": {"bader_charge_without_and_with_the_hole_e": [2.78, 1.83], "species'_gain_of_bader_electrons_with_the_hole": 0.76, "correction_for_the_hole's_images_already_included_eV": -0.02}}, {"line": "Cl 2p3/2", "atom": "Cl2", "which_is": "Cl in SiHCl3, bonded to Si, and to Ru of the surface", "atoms_like_it_with_itself": 2, "bond_lengths_ang": {"Si": [2.05], "surface Ru": [2.59]}, "height_over_the_clean_face's_outermost_heavy_atom_ang": 2.7, "binding_energy_eV": {"r²SCAN": 200.66, "RPBE": 200.59, "PBEsol": 200.55}, "shifts": [{"from": "free SiHCl3's Cl bonded to Si", "eV": {"r²SCAN": -1.2, "RPBE": -1.34, "PBEsol": -1.24}, "initial-state_part_in_r²SCAN_eV": 1.34, "final-state_part_in_r²SCAN_eV": -2.54}], "in_r²SCAN": {"bader_charge_without_and_with_the_hole_e": [-0.74, -0.15], "species'_gain_of_bader_electrons_with_the_hole": 0.48, "correction_for_the_hole's_images_already_included_eV": -0.04}}, {"line": "Cl 2p3/2", "atom": "Cl3", "which_is": "Cl in SiHCl3, bonded to Si", "atoms_like_it_with_itself": 1, "bond_lengths_ang": {"Si": [2.03]}, "height_over_the_clean_face's_outermost_heavy_atom_ang": 5.4, "doubt": "With a hole in every cell the work function is under 2 eV, so the species probably draws too many electrons. In one such test, putting the holes twice as far apart cut those by 30%, and the line by 0.11 eV. The hole draws much of an electron from the slab, although it lies over 4 Å above the surface. That state may be weak in a spectrum, whose main line would then lie higher.", "binding_energy_eV": {"r²SCAN": 200.81, "RPBE": 200.69, "PBEsol": 200.62}, "shifts": [{"from": "free SiHCl3's Cl bonded to Si", "eV": {"r²SCAN": -1.04, "RPBE": -1.24, "PBEsol": -1.17}, "initial-state_part_in_r²SCAN_eV": 0.82, "final-state_part_in_r²SCAN_eV": -1.86}], "in_r²SCAN": {"bader_charge_without_and_with_the_hole_e": [-0.74, -0.1], "species'_gain_of_bader_electrons_with_the_hole": 0.67, "correction_for_the_hole's_images_already_included_eV": -0.19}}, {"line": "Ru 3d5/2", "atom": "Ru4", "which_is": "surface Ru bonded to 6 Al and 4 Ru, and to Cl of the species", "atoms_like_it_with_itself": 2, "bond_lengths_ang": {"Al": [2.57, 2.58, 2.59, 2.6, 2.62, 2.63], "Ru": [2.96, 3.03, 3.04, 3.05], "species Cl": [2.59]}, "height_over_the_clean_face's_outermost_heavy_atom_ang": 0.1, "binding_energy_eV": {"r²SCAN": 278.68, "RPBE": 278.71, "PBEsol": 278.71}, "shifts": [{"from": "the substrate's own line", "eV": {"r²SCAN": 0.01, "RPBE": 0.0, "PBEsol": 0.03}, "initial-state_part_in_r²SCAN_eV": 0.12, "final-state_part_in_r²SCAN_eV": -0.11}], "in_r²SCAN": {"bader_charge_without_and_with_the_hole_e": [-1.65, -1.48], "correction_for_the_hole's_images_already_included_eV": 0.0}}], "agreement_of_the_functionals": {"shifts_whose_sign_they_agree_on": 3, "shifts_whose_sign_they_disagree_on": 0, "other_shifts_within_0.1_eV_of_zero_in_one_or_more": 1, "their_mean_span": "0.13 eV, or 13% of the shifts' mean size"}, "clean_face's_top_atoms'_binding_energies_in_r²SCAN_eV": ["Ru bonded to 6 Al and 4 Ru, 0.0 Å deep: 278.53", "Ru bonded to 8 Al and 6 Ru, 2.1 Å deep: 278.81"], "structure": {"about": "In Å, with z along the outward normal. The atoms with lines are numbered, and the rest of the species and the slab's nearest atoms follow.", "cell_ang": [[11.907, 0.0, 0.0], [-5.954, 8.42, 0.0], [0.0, 0.0, 22.0]], "atoms": ["Si1 0.00 0.00 0.00", "Cl2 -1.68 0.99 -0.66", "Cl3 0.00 0.06 2.03", "Ru4 1.53 0.87 -3.24", "H 0.00 -1.38 -0.51", "Cl 1.68 0.98 -0.66", "Al 3.00 -1.25 -3.36", "Al 2.99 2.99 -3.37", "Ru -1.52 0.87 -3.24", "Al 0.00 -1.22 -3.39", "Al 0.01 2.96 -3.38", "Al 2.97 0.87 -5.43", "Al 0.01 0.87 -5.38", "Ru 4.49 0.87 -3.36", "Ru 1.50 -1.22 -5.44", "Ru 1.50 2.97 -5.44"]}, "run_times": ["the ground state of a slab in VASP, in PBEsol and then RPBE and then r²SCAN (69 atoms): 1,139 s on 16 vCPUs (AMD EPYC).", "a core hole of a slab in VASP, in PBEsol and then RPBE and then r²SCAN, 4 runs (69 atoms): 1,123 to 1,838 s each on 16 vCPUs (AMD EPYC)."]}